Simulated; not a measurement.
{"formula": "AlWO4", "space_group": "C2/m", "property": "barrier to an ion's migration", "of": {"ion": "O", "charge": -2, "mechanism": "vacancy", "path": "the easiest that leads in all three directions"}, "method": {"name": "r²SCAN+U (U = 3 eV on W) in a supercell, on paths from nudged elastic bands in the learned potential PET-MAD", "program": "The DFT code, with UPET 0.3.1 and ASE 3.30 for the paths", "known_error": "For doubly charged ions in crystals without moments we have compared only four barriers with measurements, which plain r²SCAN missed by 0.1 to 0.3 eV, three of them too low."}, "notes": ["The barrier is the least energy, above the lowest form of one isolated vacancy, at which the hops that were found join into one network in three directions. The energy to make the vacancy, its binding to other defects, and zero-point motion are left out.", "The supercell has 72 atoms and repeats every 9.1 Å, with the crystal's lattice held. The vacancy is made by removing O²⁻, against a uniform background charge, so no polaron goes with it.", "The potential's own values come from structures that the learned potential PET-MAD relaxed and DFT didn't. The potential was trained on r²SCAN, and has no notion of charge.", "An element's sites are numbered in the order in which the structure lists them.", "Fixed settings of the search for hops, unless a run says otherwise: BFGS relaxes the defect's forms to 0.015 eV/Å or for 150 steps, whichever comes first. A band starts with 5 to 9 images between its ends, and has springs of 1 eV/Å² and the improved tangent. FIRE moves it to 0.3 eV/Å or for 25 steps, and then, with its top image climbing and looser limits for the others, to 0.04 eV/Å or for 80 steps. A band that passes a resting place is split there. A top image that hasn't settled is then moved on its own, by BFGS. A hop is given up if its ends relax to other places, if over 0.12 eV/Å is left on its top image, or if an atom jumps over 2.2 Å between images. In a larger cell BFGS relaxes each form and saddle to 0.01 eV/Å or for 110 steps, with a saddle kept from moving along its band. Any band still running 120 minutes into the search is stopped, and so is any relaxation at 180 minutes.", "Fixed settings of DFT's correction of a hop: it takes up to 10 quasi-Newton steps, which start from the potential's force constants and move no atom over 0.2 Å. They end once the next is predicted to change the energy by under 0.02 eV, or 0.06 after the last that is allowed, and that change is added. A saddle whose first forces reach 0.15 eV/Å (rms) is also tested by a step off it, if any step is left.", "The values leave out spin–orbit coupling.", "The remaining notes are on the crystal's structure and ground state.", "In our tests on oxides, the gap in r²SCAN with a U missed measured ones by 0.5 eV on average, and was about as often too wide as too narrow."], "caution": "Some of these results are doubtful; see the notes after them.", "values": {"barrier_in_all_three_directions_eV": 1.9, "hops_calculated_in_DFT": [{"between": "O3 and O1", "length_Å": 2.71, "direction": "along ⟨221⟩", "saddle_above_the_lowest_form_eV": 1.26}, {"between": "O3 and O2", "length_Å": 2.78, "saddle_above_the_lowest_form_eV": 1.29}, {"between": "O3 and O2", "length_Å": 2.81, "saddle_above_the_lowest_form_eV": 1.49}, {"between": "O3 and O1", "length_Å": 2.74, "saddle_above_the_lowest_form_eV": 1.56}, {"between": "O3 and O3", "length_Å": 2.5, "direction": "along [102]", "saddle_above_the_lowest_form_eV": 1.66}, {"between": "O3 and O2", "length_Å": 2.62, "saddle_above_the_lowest_form_eV": 1.9}, {"between": "O3 and O2", "length_Å": 2.62, "saddle_above_the_lowest_form_eV": 1.93}, {"between": "O2 and O2", "length_Å": 2.97, "direction": "along [1 0 −2]", "saddle_above_the_lowest_form_eV": 2.34}, {"between": "O3 and O1", "length_Å": 2.75, "direction": "along ⟨2 2 −1⟩", "saddle_above_the_lowest_form_eV": 2.38}, {"between": "O3 and O1", "length_Å": 2.76, "saddle_above_the_lowest_form_eV": 2.42}], "energy_above_the_lowest_form_eV": {"O3": 0.0, "O2": 0.27, "O1": 0.39}, "neighbours_of_the_moving_ion": {"at_the_limiting_saddle": "1 Al at 1.79 Å and 1 W at 2.12 Å", "nearest_other_atom_there": "Al at 2.34 Å", "nearest_Al_there_had_they_not_moved": "1.66 Å", "nearest_Al_when_it_is_on_its_lattice_site": "1 at 1.91 Å"}, "by_the_learned_potential_alone": {"barrier_in_all_three_directions_without_size_correction_eV": 2.12, "energies_along_the_limiting_hop_without_size_correction_eV": [0.0, 0.58, 1.67, 2.12, 1.73, 0.71, 0.17], "limiting_hop_bows_by_Å": 0.3}}, "structure": {"cell": {"a": 9.114, "b": 5.726, "c": 4.563, "beta": 92.34}, "sites": [["Al", "4i", 0.2393, 0, 0.5107], ["W", "4g", 0, 0.272, 0], ["O", "4i", 0.0972, 0, 0.8008], ["O", "4i", 0.3849, 0, 0.2219], ["O", "8j", 0.1506, 0.2544, 0.3028]], "relaxed_in": "r²SCAN+U (U = 3 eV on W)", "starting_structure": "a measured one from the Crystallography Open Database"}, "ground_state": {"method": "r²SCAN+U", "program": "dft", "energy_above_hull_meV_per_atom": 0, "magnetic_order": "none"}, "notes_on_the_results": {"notes": ["As the potential relaxes it in this supercell, without DFT, the vacancy is lowest at O3. It is 0.17 eV higher at O2 and 0.28 eV higher at O1.", "The barrier isn't corrected for the strain between the defect and its periodic copies, which is often worth 0.1 eV. The potential's correction, from a cell of 288 atoms (13.5 Å), wasn't applied, since its energies, on structures that it relaxed and DFT didn't, shift there against each other by up to 0.56 eV, which is more than strain would explain, so the cell's size may matter more than usual. By a sum over point charges, the charge's interaction with its copies makes the barrier too high by about 0.5 eV divided by the static permittivity, which wasn't calculated.", "On the potential's vacancy and saddle, r²SCAN+U found forces of 0.36 eV/Å (rms). Relaxing them in r²SCAN+U moved atoms by up to 0.06 Å. That took 1 step for the vacancy and 2 steps for the saddle.", "The easiest path, which crosses the crystal along b, takes 1.26 eV, by a calculation that rests partly on structures which only the potential relaxed.", "In the supercell the potential has 1.32 eV for the saddle that limits its own easiest path, and on the same structures, with no atom moved, a second potential, PET-OMat, has 1.42 eV.", "The search follows a limited number of forms and hops, and can miss a lower path. Of 22 candidate hops, 14 were followed to a saddle.", "The remaining notes are on the crystal's structure and ground state.", "One compound that might be among its lowest competing phases, W₈O₂₁ (from the Materials Project, space group Pbam, with 116 atoms in its primitive cell), went uncalculated, so the energy above the hull may be too low."]}, "run_times": {"this_property": ["The learned potential PET-MAD, relaxations and nudged elastic bands for a vacancy's hops (71 atoms, at least 14 paths, minima and saddles relaxed again with 287 atoms): 14 min on 16 vCPUs (AMD EPYC).", "The learned potential PET-MAD, finite-difference Hessian to precondition DFT's steps, 13 runs (71 atoms): 43 to 81 s each on 4 vCPUs (AMD EPYC), summing to 14 min.", "r²SCAN+U single point, 46 runs (71 atoms, 1 k-point, charged cell): 10 to 36 s each on 4 vCPUs, summing to 12 min.", "Together these used 5.4 vCPU-hours."]}}